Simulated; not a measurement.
{"formula": "Ba2NiRuO6", "space_group": "R-3m", "property": "orbital make-up of the electronic states", "method": {"name": "r²SCAN+U (U = 2.4 eV on Ni), with Löwdin's projections of the states", "program": "our DFT code", "known_error": "In our tests on eleven compounds of Cr to Ni, VASP's U, which acts on other orbitals than our DFT code's, gave the d states 1 to 9 points more of the valence edge, in one made the lowest empty state another band's, and moved the d states' centre up by up to 0.4 eV and the anion's p down by up to 0.6 in the five where those were compared, while another choice of orbitals often changes a share by 10 to 60% of itself."}, "notes": ["Our DFT code projects the states on free atoms' orbitals, made orthogonal by Löwdin's method, and our own script averages over energy, so counts and shares are approximate.", "A shell's centre is the mean energy of the middle 80% of its filled states, over all its element's atoms, and its marks are the means around their 10% and 90% points. Its count includes its share of the bonds, so a formally empty shell has one too.", "What a shell has below the lowest energy that is counted, as in the 2s bands of N, O and F, is left out, so its count can be short.", "Energies are from the Fermi level, and states are counted down to −12 eV, or −17 for Ba 5p. A shell may have gaps between its marks, so its centre is a mean and needn't be a level. Weight in a distant band can pull a mark far out, and the centre too.", "The U lowers the filled states of the shell that it acts on and raises the empty ones, so these figures depend on its size.", "Densities of states are of both spins, and are converged to about 5%, except beside narrow peaks and in dips. Those at the Fermi level are averaged over about 0.1 eV, so beside a steep edge they take in its tail.", "The rest of the states lies in shells that aren't named, such as most elements' outer s, or in no orbital, as between the atoms. Most metals' empty p shells aren't projected on, so their neighbours' counts and shares take in part of that weight.", "The empty d shell of Ba is projected on for the shares, and not for the counts.", "The d shell of Ba is wide enough to take in part of the neighbours' states, so its weight at the Fermi level can be too high.", "These states are calculated without spin–orbit coupling, which would split Ba 5p.", "The remaining notes are on the crystal's structure and ground state.", "r²SCAN+U can choose the wrong magnetic order, or give one to a crystal that really has none."], "caution": "The crystal's structure or ground state is in some doubt; see the notes after the results.", "structure": {"cell": {"a": 5.735, "c": 28.278}, "sites": [["Ba", "6c", 0, 0, 0.1266], ["Ba", "6c", 0, 0, 0.2871], ["Ni", "6c", 0, 0, 0.4083], ["Ru", "3a", 0, 0, 0], ["Ru", "3b", 0, 0, 0.5], ["O", "18h", 0.1542, 0.8458, 0.4588], ["O", "18h", 0.1589, 0.8411, 0.0389]], "relaxed_in": "r²SCAN+U (U = 2.4 eV on Ni)", "starting_structure": "a calculated one from the Alexandria database"}, "values": {"filled_shells": {"Ba 5p": {"electrons_per_atom": 5.9, "centre_eV": -11.16, "lower_mark_eV": -11.5, "upper_mark_eV": -10.0}, "Ni 3d": {"electrons_per_atom": 8.2, "centre_eV": -3.41, "lower_mark_eV": -5.8, "upper_mark_eV": -1.2}, "Ru 4d": {"electrons_per_atom": 5.5, "centre_eV": -4.85, "lower_mark_eV": -6.6, "upper_mark_eV": -0.6}, "O 2p": {"electrons_per_atom": 5.1, "centre_eV": -2.83, "lower_mark_eV": -5.8, "upper_mark_eV": -0.9}}, "states_at_the_fermi_level_per_eV_per_atom": 0.64, "mean_states_per_eV_per_atom_in_ranges_from_the_fermi_level": {"−1.5 to 0 eV": 0.68, "−0.3 to 0 eV": 0.47, "0 to 0.3 eV": 0.33, "0 to 1.5 eV": 0.27}, "shares_at_the_fermi_level_percent": {"O 2p": 56, "Ru 4d": 34, "Ni 3d": 3, "Ba 5d": 3, "the rest": 3}, "states_at_the_fermi_level_per_eV_per_atom_of_its_element": {"Ba 5d": 0.091, "Ni 3d": 0.21, "Ru 4d": 2.19, "O 2p": 0.6}}, "ground_state": {"method": "r²SCAN+U", "program": "our DFT code", "energy_above_hull_meV_per_atom": 31, "magnetic_order": "ferromagnetic"}, "notes_on_the_results": {"notes": ["Within 1.5 eV of the Fermi level the density of states, per eV and atom and averaged over about 0.1 eV, is highest (1.33) at −1.35 eV. It stays above half of that from −2.33 to −1.02 eV, which reaches beyond those 1.5 eV. Unaveraged, it is under 0.002, as in a gap or a very light band, from about +0.22 to +0.62 eV.", "The remaining notes are on the crystal's structure and ground state.", "Another structure of this formula, one from Alexandria in space group Fm-3m, lies 9 meV per atom below the crystal.", "The Ru ions lie on a symmetry axis and, by a rough count from the net moment, may have their d level partly filled. Uniform strains that split it led to no clearly lower state, but no run started from a Jahn–Teller distortion that alternates from ion to ion. So r²SCAN+U could have missed a gap that needs such a distortion, or an order of the orbitals or charges.", "The electrons with a U may settle in several states, and this is the lowest that a search found in this cell.", "The crystal comes out as a metal with its U, which suits insulators: a U favours moments, and an order of charges or orbitals that would open a gap can be missed.", "The ground state leaves out spin–orbit coupling, which is strong on Ru, and can change or remove the moments, and with them the order and any gap."]}, "run_times": {"this_property": ["Our DFT code, r²SCAN+U single point with density of states, 2 runs (20 atoms, 7×7×7 k-mesh, 14×14×14 k-mesh for the density of states, spin-polarised): 2.2 to 2.3 min each on 16 vCPUs (AMD EPYC).", "Of these, the runs added for the analysis of the shells (methods run: r²SCAN+U) used 36 vCPU-minutes.", "Of these, the runs added for the analysis of the Fermi level (methods run: r²SCAN+U) used 37 vCPU-minutes.", "A calculation may also rest on runs that weren't added for it."]}}